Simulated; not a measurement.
{"formula": "Ca3GaAlSn2", "space_group": "Imm2", "property": "orbital make-up of the electronic states", "method": {"name": "r²SCAN, with Löwdin's projections of the states", "program": "our DFT code", "known_error": "In our tests on 61 crystals, our DFT code and VASP agreed within 0.05 eV on a centre and 1 point on a share nine times in ten, but another choice of orbitals often changes a share by 10 to 60% of itself, and typically moves a centre by 0.1 eV, or by 0.3 for an early metal's d and 0.7 for a metal's p."}, "notes": ["Our DFT code projects the states on free atoms' orbitals, made orthogonal by Löwdin's method, and our own script averages over energy, so counts and shares are approximate.", "A shell's centre is the mean energy of the middle 80% of its filled states, over all its element's atoms, and its marks are the means around their 10% and 90% points. Its count includes its share of the bonds, so a formally empty shell has one too.", "Energies are from the Fermi level, and states are counted down to −17 eV. A shell may have gaps between its marks, so its centre is a mean and needn't be a level. Weight in a distant band can pull a mark far out, and the centre too.", "Densities of states are of both spins, and are converged to about 5%, except beside narrow peaks and in dips. Those at the Fermi level are averaged over about 0.1 eV, so beside a steep edge they take in its tail.", "The rest of the states lies in shells that aren't named, such as most elements' outer s, or in no orbital, as between the atoms. Most metals' empty p shells aren't projected on, so their neighbours' counts and shares take in part of that weight.", "The empty d shell of Ca is projected on for the shares, and not for the counts.", "The d shell of Ca is wide enough to take in part of the neighbours' states, so its weight at the Fermi level can be too high.", "These states are calculated without spin–orbit coupling, which would split Sn 5p."], "structure": {"cell": {"a": 4.356, "b": 4.678, "c": 19.03}, "sites": [["Ca", "2a", 0, 0, 0], ["Ca", "2a", 0, 0, 0.3638], ["Ca", "2b", 0, 0.5, 0.6786], ["Ga", "2b", 0, 0.5, 0.117], ["Al", "2b", 0, 0.5, 0.2445], ["Sn", "2a", 0, 0, 0.5356], ["Sn", "2a", 0, 0, 0.8261]], "relaxed_in": "r²SCAN", "starting_structure": "a calculated one from the Open Quantum Materials Database"}, "values": {"filled_shells": {"Ga 4s": {"electrons_per_atom": 1.2, "centre_eV": -7.0, "lower_mark_eV": -9.2, "upper_mark_eV": -3.4}, "Ga 4p": {"electrons_per_atom": 2.7, "centre_eV": -2.71, "lower_mark_eV": -7.1, "upper_mark_eV": -0.7}, "Al 3p": {"electrons_per_atom": 2.6, "centre_eV": -2.88, "lower_mark_eV": -7.6, "upper_mark_eV": -0.7}, "Sn 5s": {"electrons_per_atom": 1.5, "centre_eV": -7.56, "lower_mark_eV": -9.1, "upper_mark_eV": -3.9}, "Sn 5p": {"electrons_per_atom": 3.7, "centre_eV": -2.19, "lower_mark_eV": -4.7, "upper_mark_eV": -0.9}}, "states_at_the_fermi_level_per_eV_per_atom": 0.26, "mean_states_per_eV_per_atom_in_ranges_from_the_fermi_level": {"−1.5 to 0 eV": 0.43, "−0.3 to 0 eV": 0.25, "0 to 0.3 eV": 0.24, "0 to 1.5 eV": 0.47}, "shares_at_the_fermi_level_percent": {"Ca 3d": 47, "Sn 5p": 17, "Ga 4p": 13, "Al 3p": 12, "Ga 4s": 3, "the rest": 9}, "states_at_the_fermi_level_per_eV_per_atom_of_its_element": {"Ca 3d": 0.28, "Ga 4s": 0.047, "Ga 4p": 0.23, "Al 3p": 0.21, "Sn 5s": 0.002, "Sn 5p": 0.16}}, "ground_state": {"method": "r²SCAN", "program": "our DFT code", "energy_above_hull_meV_per_atom": 5, "magnetic_order": "none"}, "notes_on_the_results": {"notes": ["Within 1.5 eV of the Fermi level the density of states, per eV and atom and averaged over about 0.1 eV, is highest (0.69) at −1.40 eV. Within 1.5 eV of the Fermi level it is lowest (0.20) at −0.35 eV."]}, "run_times": {"this_property": ["Our DFT code, r²SCAN single point with density of states, 2 runs (7 atoms, 9×9×9 k-mesh, 16×16×16 k-mesh for the density of states): 62 to 66 s each on 16 vCPUs (AMD EPYC).", "Of these, the runs added for the analysis of the shells (methods run: r²SCAN) used 18 vCPU-minutes.", "Of these, the runs added for the analysis of the Fermi level (methods run: r²SCAN) used 17 vCPU-minutes.", "A calculation may also rest on runs that weren't added for it."]}}